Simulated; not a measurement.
{"material": "amorphous Al₄₇Si₂₉P₁₅Li₉ oxide", "family": "silicate glasses and oxynitrides", "design": {"base": "Al", "second": "P", "second_percent": 15, "third": "Si", "third_percent": 29, "fourth": "Li", "fourth_percent": 9, "nitrogen": 0}, "nominal_atomic_percent": {"Al": 17.38, "Li": 3.33, "O": 63.03, "P": 5.55, "Si": 10.72}, "method": "The learned potential PET-MAD-S 1.6 cooled 6 melts of about 100 atoms (starting temperature 4000 to 4400 K) at 110 to 120 K/ps, with its pressure corrected to DFT's, to 45% of their starting temperature, and then to 300 K in a few ps. r²SCAN+rVV10 then relaxed each glass's atoms and volume at 0 K. Springs kept the hot anions from pairing. So fast a quench leaves more disorder than a real glass has, and the composition may really crystallise or unmix. VASP then calculated the cells in r²SCAN+rVV10 at one k-point, without spin. A cell counts as relaxed if no force is over 0.15 eV/Å. A learned potential proposes how the ions follow a strain or a field, and directions in which it slides are pinned. That can leave one cell's modulus a fifth too high. The moduli are Voigt's averages, an upper bound. Neighbours are counted within 1.32 times the cation's usual distance to its three nearest anions, and their means are over the cations. The mean bond length averages each kind of bond's median. The formation energy is from the elements' crystals and molecules, whose runs had their own cutoff and k-meshes, with no correction. The electrons' responses are plain r²SCAN's. The spectrum is of independent electrons on a finer mesh, with the empty bands raised by HSE06's shift. Tauc's line is fitted where α is 30,000 to 200,000 per cm, and no gap is given where it ends well below the cells' lowest transitions. The index is at 633 nm, from ε∞ in a finite field, with that spectrum's dispersion.", "check_against_measurements": {"summary": "Against measurements on dense films and bulk glasses of oxides and oxynitrides, this method's mean error, and its root-mean-square error in a change, were: density 1% low and 5% (45 cases); Young's modulus 18% low and 21% (29 cases); index 1% high and 3% (34 cases); dielectric constant κ 3% low and 37% (76 cases); Tauc gap 13% low and 23% (31 cases, and 1 with no value). Over amorphous materials of all sorts, they were 1% high and 2% for 50 bond lengths, and 1% high and 13% for 53 coordination numbers. No formation energy or thermal conductivity was compared.", "properties": {"density": {"bar": "met", "least_change_taken_as_resolved": "12%"}, "Young's modulus": {"bar": "missed, with an error in a change of 21% (23% among films), against a bar of 11% and 64% for predicting no change", "least_change_taken_as_resolved": "26%"}, "refractive index": {"bar": "missed, with an error in a change of 4.1% among films, against a bar of 3.5% and 19% for predicting no change", "least_change_taken_as_resolved": "7%"}, "dielectric constant κ": {"bar": "missed, with an error in a change of 37% (45% among films), against a bar of 15% and 90% for predicting no change", "least_change_taken_as_resolved": "45%"}, "Tauc gap": {"bar": "missed, with an error in a change of 23%, against a bar of 9% and 39% for predicting no change", "least_change_taken_as_resolved": "26%"}, "mean bond length": {"bar": "missed, with an error in a change of 2.7% among films, against a bar of 2% and 22% for predicting no change", "least_change_taken_as_resolved": "4%"}, "mean coordination number": {"bar": "missed, with an error in a change of 13% (15% among films), against a bar of 10% and 69% for predicting no change", "least_change_taken_as_resolved": "17%"}}}, "density_g_per_cm3": {"mean": 2.601, "standard_error": 0.054, "cells": 6}, "youngs_modulus_gpa": {"mean": 82.514, "standard_error": 4.722, "cells": 6}, "refractive_index": {"mean": 1.564, "standard_error": 0.003, "cells": 4}, "static_dielectric_constant": {"mean": 6.267, "standard_error": 0.146, "cells": 4}, "tauc_gap_ev": {"mean": 6.505, "standard_error": 0.039, "cells": 4}, "mean_coordination": {"mean": 4.17, "standard_error": 0.03, "cells": 6}, "mean_bond_length_angstrom": {"mean": 1.724, "standard_error": 0.009, "cells": 6}, "formation_energy_ev_per_atom": {"mean": -2.948, "standard_error": 0.005, "cells": 6}, "reuss_lower_bound_on_youngs_modulus_gpa": 75.101, "neighbours": {"Al": {"O": {"number": 4.305, "median_distance_angstrom": 1.781}}, "Li": {"O": {"number": 4.2, "median_distance_angstrom": 2.043}}, "O": {"Al": {"number": 1.189, "median_distance_angstrom": 1.781}, "Li": {"number": 0.221, "median_distance_angstrom": 2.043}, "P": {"number": 0.347, "median_distance_angstrom": 1.531}, "Si": {"number": 0.689, "median_distance_angstrom": 1.622}}, "P": {"O": {"number": 4.0, "median_distance_angstrom": 1.531}}, "Si": {"O": {"number": 4.031, "median_distance_angstrom": 1.622}}}, "spectrum": {"note": "Near and below the gap it includes the defect states that so fast a quench leaves.", "photon_energy_ev": [5.5, 6.0, 6.5, 7.0, 7.5, 8.0, 8.5, 9.0, 9.5], "epsilon_2": [0.0, 0.003, 0.022, 0.061, 0.157, 0.281, 0.464, 0.675, 0.868]}, "notes_on_the_results": {"remarks": ["HSE06's highest filled and lowest empty levels at Γ, which may be a defect's, lie 6.06, 6.08, 6.29, 5.88 eV apart in the cells. It puts the six levels on each side of the gap 1.16 eV further apart, on average, than r²SCAN does.", "Tauc's line is fitted to the cells' mean r²SCAN spectrum of independent electrons, raised by that much, where α is 30,000 to 200,000 cm⁻¹. α first reaches 10,000 cm⁻¹ at 6.90 eV and 100,000 cm⁻¹ at 8.40 eV.", "The cells' own indices are 1.566, 1.557, 1.562, 1.571, and those cells' mean density is 2.665 g/cm³."]}, "run_times": ["melt and quench on the learned potential PET-MAD-S 1.6 (with VASP's single points, to correct its pressure), 6 runs (99 to 102 atoms): 6,305 to 7,341 s each on 4 vCPUs (AMD EPYC).", "r²SCAN+rVV10 relaxation in VASP, 6 runs (99 to 102 atoms): 190 to 587 s each on 16 vCPUs (AMD EPYC, Intel Xeon).", "r²SCAN response to a field in VASP, 4 runs (99 to 102 atoms): 550 to 1,337 s each on 16 vCPUs (AMD EPYC, Intel Xeon).", "r²SCAN+rVV10 force constants in VASP, 4 runs (99 to 102 atoms): 336 to 661 s each on 16 vCPUs (AMD EPYC, Intel Xeon).", "r²SCAN+rVV10 elastic constants in VASP, 6 runs (99 to 102 atoms): 621 to 1,635 s each on 16 vCPUs (AMD EPYC).", "HSE06 levels in VASP, 4 runs (99 to 102 atoms): 88 to 103 s each on 16 vCPUs (AMD EPYC, Intel Xeon).", "r²SCAN optical spectrum in VASP, 4 runs (99 to 102 atoms): 363 to 835 s each on 16 vCPUs (AMD EPYC, Intel Xeon).", "r²SCAN response to a field in VASP (again, by damped steps, as the Born charges had missed their sum rule) (100 atoms): 1,890 s on 16 vCPUs (AMD EPYC)."]}